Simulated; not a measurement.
{"formula": "Mn5Ge3", "space_group": "P6_3/mcm", "property": "shifts of the vibrations at Γ with pressure", "method": {"name": "harmonic modes at Γ, from force constants by displacements in r²SCAN, in cells with 2% less and more volume, with the shape and atoms relaxed, in the same magnetic order", "program": "The DFT code, with our own scripts for the modes and their slopes", "known_error": "In our only test on a metal, Sb, the slope was nearly twice the measured one, while in 14 insulators without moments, half of 62 measured slopes, all under 10 cm⁻¹ per GPa, were met within 0.4."}, "notes": ["A Grüneisen parameter is −d ln ν/d ln V, and a slope is that times the frequency over the bulk modulus, both at zero pressure and 0 K.", "In our tests, two codes' Grüneisen parameters differed by up to 0.15 for lines above 170 cm⁻¹, and mostly by up to 0.4 for those from 90 to 150, and none under 90 was compared. For a line near 90 cm⁻¹ that pressure softens fast, they were −5.9 and −4.4.", "The k-points can move a metal's low modes far: in our tests a denser mesh raised one by half in one metal, and made a large imaginary one real in another.", "The remaining notes are on the crystal's structure and ground state.", "r²SCAN can give a metal moments that are too large, or that the real one lacks, and can choose the wrong order.", "r²SCAN's large moments on Mn made several metals' volumes over 5% too large in our tests."], "caution": "Some of these results are doubtful; see the notes after them.", "values": {"highest_mode_slope_cm-1_per_GPa": 4.9, "highest_mode_gruneisen_parameter": 1.48, "least_gruneisen_parameter_of_modes_from_50_cm-1": null, "modes": [{"frequency_cm-1": 72, "symmetry": "E1g", "allowed_in": "Raman", "gruneisen_parameter": null, "slope_cm-1_per_GPa": null, "kinetic_energy_and_motion": "Mn 55%, Ge 45%"}, {"frequency_cm-1": 100, "symmetry": "E2u", "allowed_in": "neither Raman nor infrared", "gruneisen_parameter": 1.3, "slope_cm-1_per_GPa": 1.2, "kinetic_energy_and_motion": "Mn 52%, Ge 48%"}, {"frequency_cm-1": 121, "symmetry": "E2g", "allowed_in": "Raman", "gruneisen_parameter": 1.8, "slope_cm-1_per_GPa": 2.0, "kinetic_energy_and_motion": "Mn 71%, Ge 29%"}, {"frequency_cm-1": 122, "symmetry": "A2u", "allowed_in": "infrared", "gruneisen_parameter": null, "slope_cm-1_per_GPa": null, "kinetic_energy_and_motion": "Mn 87%"}, {"frequency_cm-1": 124, "symmetry": "B1u", "allowed_in": "neither Raman nor infrared", "gruneisen_parameter": 1.9, "slope_cm-1_per_GPa": 2.2, "kinetic_energy_and_motion": "Mn 58%, Ge 42%"}, {"frequency_cm-1": 127, "symmetry": "B2g", "allowed_in": "neither Raman nor infrared", "gruneisen_parameter": 0.9, "slope_cm-1_per_GPa": 1.1, "kinetic_energy_and_motion": "Mn 63%, Ge 37%"}, {"frequency_cm-1": 141, "symmetry": "A1g", "allowed_in": "Raman", "gruneisen_parameter": 1.8, "slope_cm-1_per_GPa": 2.4, "kinetic_energy_and_motion": "Mn 68%, Ge 32%"}, {"frequency_cm-1": 142, "symmetry": "E1u", "allowed_in": "infrared", "gruneisen_parameter": 2.8, "slope_cm-1_per_GPa": 3.9, "kinetic_energy_and_motion": "Mn 73%, Ge 27%"}, {"frequency_cm-1": 143, "symmetry": "A2g", "allowed_in": "neither Raman nor infrared", "gruneisen_parameter": 1.1, "slope_cm-1_per_GPa": 1.5, "kinetic_energy_and_motion": "Ge 56%, Mn 44%"}, {"frequency_cm-1": 151, "symmetry": "E2g", "allowed_in": "Raman", "gruneisen_parameter": 2.5, "slope_cm-1_per_GPa": 3.6, "kinetic_energy_and_motion": "Mn 70%, Ge 30%"}, {"frequency_cm-1": 154, "symmetry": "E1g", "allowed_in": "Raman", "gruneisen_parameter": 2.3, "slope_cm-1_per_GPa": 3.4, "kinetic_energy_and_motion": "Mn 78%, Ge 22%"}, {"frequency_cm-1": 162, "symmetry": "B1g", "allowed_in": "neither Raman nor infrared", "gruneisen_parameter": 1.7, "slope_cm-1_per_GPa": 2.7, "kinetic_energy_and_motion": "Mn 100%"}, {"frequency_cm-1": 169, "symmetry": "B2u", "allowed_in": "neither Raman nor infrared", "gruneisen_parameter": 1.4, "slope_cm-1_per_GPa": 2.3, "kinetic_energy_and_motion": "Ge 56%, Mn 44%"}, {"frequency_cm-1": 173, "symmetry": "E2u", "allowed_in": "neither Raman nor infrared", "gruneisen_parameter": 1.96, "slope_cm-1_per_GPa": 3.2, "kinetic_energy_and_motion": "Mn 58%, Ge 42%; stretches Mn–Ge"}, {"frequency_cm-1": 178, "symmetry": "E1u", "allowed_in": "infrared", "gruneisen_parameter": 2.27, "slope_cm-1_per_GPa": 3.9, "kinetic_energy_and_motion": "Mn 65%, Ge 35%"}, {"frequency_cm-1": 187, "symmetry": "B2g", "allowed_in": "neither Raman nor infrared", "gruneisen_parameter": 1.88, "slope_cm-1_per_GPa": 3.4, "kinetic_energy_and_motion": "Ge 63%, Mn 37%; stretches Mn–Ge"}, {"frequency_cm-1": 188, "symmetry": "A2u", "allowed_in": "infrared", "gruneisen_parameter": 1.85, "slope_cm-1_per_GPa": 3.3, "kinetic_energy_and_motion": "Mn 57%, Ge 43%; stretches Mn–Ge"}, {"frequency_cm-1": 194, "symmetry": "E2g", "allowed_in": "Raman", "gruneisen_parameter": 1.86, "slope_cm-1_per_GPa": 3.5, "kinetic_energy_and_motion": "Ge 51%, Mn 49%"}, {"frequency_cm-1": 201, "symmetry": "E2u", "allowed_in": "neither Raman nor infrared", "gruneisen_parameter": 1.79, "slope_cm-1_per_GPa": 3.5, "kinetic_energy_and_motion": "Mn 91%; stretches Mn–Ge"}, {"frequency_cm-1": 224, "symmetry": "A1g", "allowed_in": "Raman", "gruneisen_parameter": 2.27, "slope_cm-1_per_GPa": 4.9, "kinetic_energy_and_motion": "Ge 68%, Mn 32%; stretches Mn–Ge"}, {"frequency_cm-1": 229, "symmetry": "B1u", "allowed_in": "neither Raman nor infrared", "gruneisen_parameter": 1.88, "slope_cm-1_per_GPa": 4.1, "kinetic_energy_and_motion": "Ge 56%, Mn 44%; stretches Mn–Ge"}, {"frequency_cm-1": 245, "symmetry": "E1g", "allowed_in": "Raman", "gruneisen_parameter": 2.02, "slope_cm-1_per_GPa": 4.7, "kinetic_energy_and_motion": "Mn 67%, Ge 33%; stretches Mn–Ge"}, {"frequency_cm-1": 249, "symmetry": "E2g", "allowed_in": "Raman", "gruneisen_parameter": 1.86, "slope_cm-1_per_GPa": 4.4, "kinetic_energy_and_motion": "Ge 51%, Mn 49%; stretches Mn–Ge"}, {"frequency_cm-1": 261, "symmetry": "E1u", "allowed_in": "infrared", "gruneisen_parameter": 1.9, "slope_cm-1_per_GPa": 4.7, "kinetic_energy_and_motion": "Mn 57%, Ge 43%; stretches Mn–Ge"}, {"frequency_cm-1": 268, "symmetry": "A2g", "allowed_in": "neither Raman nor infrared", "gruneisen_parameter": 1.38, "slope_cm-1_per_GPa": 3.5, "kinetic_energy_and_motion": "Mn 68%, Ge 32%"}, {"frequency_cm-1": 275, "symmetry": "B2u", "allowed_in": "neither Raman nor infrared", "gruneisen_parameter": 1.82, "slope_cm-1_per_GPa": 4.8, "kinetic_energy_and_motion": "Mn 56%, Ge 44%; stretches Mn–Ge"}, {"frequency_cm-1": 278, "symmetry": "E1u", "allowed_in": "infrared", "gruneisen_parameter": 1.75, "slope_cm-1_per_GPa": 4.7, "kinetic_energy_and_motion": "Ge 51%, Mn 49%; stretches Mn–Ge"}, {"frequency_cm-1": 281, "symmetry": "E2g", "allowed_in": "Raman", "gruneisen_parameter": 1.62, "slope_cm-1_per_GPa": 4.4, "kinetic_energy_and_motion": "Mn 61%, Ge 39%; stretches Mn–Ge"}, {"frequency_cm-1": 334, "symmetry": "B1u", "allowed_in": "neither Raman nor infrared", "gruneisen_parameter": 1.9, "slope_cm-1_per_GPa": 6.1, "kinetic_energy_and_motion": "Mn 98%"}, {"frequency_cm-1": 348, "symmetry": "A2g", "allowed_in": "neither Raman nor infrared", "gruneisen_parameter": 1.48, "slope_cm-1_per_GPa": 4.9, "kinetic_energy_and_motion": "Mn 88%; stretches Mn–Ge"}], "bulk_modulus_GPa": 104, "percent_change_of_axes_for_1_percent_of_volume": {"a": 0.32, "c": 0.35}}, "structure": {"cell": {"a": 7.19, "c": 5.002}, "sites": [["Mn", "4d", "1/3", "2/3", 0], ["Mn", "6g", 0.2413, 0, 0.25], ["Ge", "6g", 0.6052, 0, 0.25]], "relaxed_in": "r²SCAN", "starting_structure": "a calculated one from the Materials Project"}, "ground_state": {"method": "r²SCAN", "program": "dft", "energy_above_hull_meV_per_atom": 0, "magnetic_order": "ferromagnetic"}, "notes_on_the_results": {"notes": ["The lines at 72 and 122 cm⁻¹ move too unevenly on the two sides to have a single slope. Squeezing and stretching give Grüneisen parameters of 3.48 and 1.40 at 72 cm⁻¹; 2.46 and 1.21 at 122 cm⁻¹. Any other figure for such a line is the mean of the two sides', and counts as no value.", "If it's really a metal, free electrons largely hide the infrared lines.", "A separate calculation of its harmonic spectrum, by frozen waves, found no imaginary mode at its own wavevectors."]}, "run_times": {"this_property": ["r²SCAN relaxation in a fixed cell, 5 runs (16 atoms, 490 k-points, spin-polarised): from 28 s (2 steps) to 46 s (4 steps) on 16 vCPUs (AMD EPYC), summing to 3.0 min.", "r²SCAN finite-difference Γ-point phonons with their ground state, 3 runs (16 atoms, 490 k-points, spin-polarised): 14 to 16 min each on 16 vCPUs (AMD EPYC), summing to 45 min.", "Together these used 13 vCPU-hours."]}}